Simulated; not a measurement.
{"subject": "A step of wet etching: the Si–N bond of SiF₃–N(SiH₃)₂, attacked in water by H₃PO₄, with 4 further water molecules", "context": "The cluster is a free molecule that stands for one site of silicon nitride, with no lattice to hold it. The etchant is met in hot phosphoric acid. Clusters and etchants are crossed systematically, so this needn't be a workable etch, and one step's rate isn't a film's etch rate.", "cluster_smiles": "F[Si:1](F)(F)[N:2]([SiH3])[SiH3]", "etchant_smiles": "[OH:3]P(O)(O)=O", "numbered_atoms": "1 is the centre, 2 leaves it, and 3 or an atom like it attacks. Protons on N, O, S and halogens are free to move, so the names are of the starting forms.", "total_charge": 0, "method": {"search": "A learned potential (OrbMol-v2), with a correction for the solvent that we fitted to DFT, searched at random for the complexes, intermediates and saddles, with protons passing directly or by way of the other molecules. It kept only paths on which the named etchant breaks the named bond, though a water may bind the centre too, and which leave the cluster's other bonds whole. So an attack by another of the molecules, on another bond or on a capping group may be faster. Most of that search ran on a quicker network that we taught to copy the potential, which then refined the lowest. All structures are closed shells, so no path by way of radicals, or of the solid's own electrons and holes, was searched.", "structures_and_vibrations": "B3LYP-D4 in PySCF, in a C-PCM continuum of water with SMD's radii (but at least 2 Å for metals), then converged the lowest candidates, followed each saddle downhill to both its ends by relaxations in short steps, and gave the vibrations, by differences of its forces. Its basis is def2-SVP on H to F, and def2-TZVP on heavier atoms without the main groups' f functions, with diffuse functions on N, chalcogens and halogens. Every structure, vibration and energy here is from DFT or beyond. ", "energies": "Final energies are single points by PySCF, in the def2-TZVPD basis with density fitting, in SMD's continuum of water at 25 °C, with SMD18's radii for Br and I and at least 2 Å for each metal. Elements past Kr have def2's scalar-relativistic core potentials, and there is no other relativity, no spin–orbit coupling and no counterpoise correction. The second continuum is C-PCM, with 1.2 times the van der Waals radii (1.32 Å for H, and at least 2.4 Å for metals) and no surface tensions. The values in a vacuum are on the same structures. There most ions with two or more negative charges don't bind their last electrons, which only the basis holds in. CCSD(T) is a composite estimate of its basis limit in a vacuum, with ωB97M-V's solvation energy added: Hartree–Fock in quadruple zeta, MP2's correlation extrapolated from triple and quadruple zeta (both by PySCF), and Psi4's DLPNO-CCSD(T) less its local MP2 in triple zeta, with its normal cut-offs, but for a tight one on pairs and looser ones on triples. The bases are jun-cc-pV(n+d)Z for H, B to F and Al to Cl, cc-pwCVnZ for the d block, and aug-cc-pwCVnZ less its highest diffuse shell for the heavier p block, with core potentials from Cu on. The d block's outer cores and the heavier p block's d shells are correlated, and other cores are frozen. On 14 small reactions of ours, the local approximation was 0.014 eV (0.6% of their mean size) from canonical CCSD(T) on average, and at most 0.04 eV (3%), and bound every complex a little too weakly.", "charges_and_bond_orders": "Charges, Wiberg's bond orders (both in intrinsic atomic orbitals) and frontier levels are ωB97M-V's in SMD. Atoms are numbered by their lines in that point's own structure, and angles are in degrees.", "free_energies": "A free energy adds to each method's energy the zero-point and thermal terms of a rigid rotor and harmonic oscillator, with Grimme's free-rotor entropy for soft modes, at 1 mol/L. Each state is the lowest arrangement that was found for it, with no symmetry number or entropy of conformers, so values are for one bond. Changes of conformer and of hydrogen bonds, the moves of protons away from an intermediate's centre or within the reactants' and products' complexes, and a metal's uptake of water are all taken to be fast.", "barriers_and_rates": "The barrier is the largest rise in free energy along the path, from the separate reactants, their complex, or any intermediate that is reached before that rise's top. B3LYP-D4, with estimated thermal terms, judges which minima off the path are so reached. But where such a minimum seemed deep enough to raise the barrier, and its way in lay within about 30 kJ/mol of that top, ωB97M-V at 25 °C settles it for all methods. Every method's barrier is along the path that is lowest by ωB97M-V, which needn't be its own lowest. Rates are Eyring's, with no tunnelling or recrossing. The continuum is that of pure water at 25 °C at every temperature, which is a rough stand-in for a hot or concentrated bath, and its own entropy is counted in the energy. Bringing molecules together costs a gas's entropy here, so a barrier from the separate reactants probably grows too fast with temperature, by roughly 15 kJ/mol in 100 K, and these rates give no reliable activation energy."}, "known_errors": "These calculations missed their check against measurements, in every method. On 31 measured rates of molecules in water, ωB97M-V's barriers are 13 kJ/mol (17%) off on average, which is over a hundredfold in rate. It orders 49 of 53 clearly different pairs of molecules' rates rightly, but its differences are about as far off as the measured ones are large. Against 19 etch rates of Si, Ge and their compounds, each taken as one site's barrier, it's 27 kJ/mol (30%) off, and orders only 16 of 21 clear pairs rightly, so it doesn't predict selectivities. Its 22 activation energies are 30 kJ/mol (51%) too low on average. No molecule tested an oxidation, fluoride's attack on Si, or any bond of Si or Ge but Si–O, and nothing tested HfO₂, ZrO₂, a low-k film or any III–V compound but AlN. For Si–N bonds, ωB97M-V's barriers are 38 kJ/mol (40%) too low on average against six etch rates of silicon nitride, and they wrongly make it faster than silica in dilute HF. In our own tests, three new searches in place of the one, with an earlier and less thorough way of following them up, moved 102 barriers by 4 kJ/mol (6%) on average, 13 of them by over 10, and by at most 26. Converging and vibrating the structures again in a triple-zeta basis on every atom moved 21 smaller cases' barriers by 1.2 kJ/mol (1.4%) on average, and by at most 4. The forces leave out the grid's response. Adding it, on a finer grid, moved 34 structures' free energies by 0.3 kJ/mol on average (0.4% of a typical barrier), and by at most 3.", "separate_reactants": {"about": "The zero of every level is the cluster alone at 1 mol/L, and the etchant together with its waters at 1 mol/L, each in the continuum.", "cluster": {"centre": "Si2", "centre's_charge": 2.08, "centre's_neighbours": [{"atoms": "Si2–N5", "group": "N(Si)(Si), which leaves", "length_ang": 1.675, "bond_order": 0.83, "charge": -1.36, "hydrogen_bonds_accepted": 0}, {"atoms": "Si2–F1", "group": "F", "length_ang": 1.591, "bond_order": 0.66, "charge": -0.56, "hydrogen_bonds_accepted": 0, "angle_from_the_leaving_atom": 114}, {"atoms": "Si2–F3", "group": "F", "length_ang": 1.592, "bond_order": 0.65, "charge": -0.56, "hydrogen_bonds_accepted": 0, "angle_from_the_leaving_atom": 110}, {"atoms": "Si2–F4", "group": "F", "length_ang": 1.592, "bond_order": 0.66, "charge": -0.56, "hydrogen_bonds_accepted": 0, "angle_from_the_leaving_atom": 114}], "highest_filled_eV": -10.519, "lowest_empty_eV": 0.73}, "etchant_with_its_waters": {"molecules": "H₃PO₄ + 4 H₂O", "highest_filled_eV": -11.133}}, "mechanism": "associative: the centre takes a new group, and the bond breaks afterwards", "lowest_path_found": [{"point": "the reactants' complex", "molecules": "Si₃H₆NF₃ + H₃PO₄ + 4 H₂O", "free_energy_at_25_C_kJ_per_mol": {"ωB97M-V": 23.0, "PBE0-D3(BJ)": 27.3, "r²SCAN-D4": 22.5, "LC-ωPBE-D3(BJ)": 24.5, "ωB97M-V in C-PCM": 25.5}, "energy_without_thermal_terms_by_ωB97M-V_kJ_per_mol": -37.8, "centre": "Si2", "centre's_charge": 2.03, "centre's_neighbours": [{"atoms": "Si2–N5", "group": "N(Si)(Si), which leaves", "length_ang": 1.684, "bond_order": 0.82, "charge": -1.34, "hydrogen_bonds_accepted": 0}, {"atoms": "Si2–F1", "group": "F", "length_ang": 1.591, "bond_order": 0.66, "charge": -0.56, "hydrogen_bonds_accepted": 0, "angle_from_the_leaving_atom": 117}, {"atoms": "Si2–F3", "group": "F", "length_ang": 1.599, "bond_order": 0.64, "charge": -0.56, "hydrogen_bonds_accepted": 0, "angle_from_the_leaving_atom": 119}, {"atoms": "Si2–F4", "group": "F", "length_ang": 1.613, "bond_order": 0.62, "charge": -0.58, "hydrogen_bonds_accepted": 0, "angle_from_the_leaving_atom": 106}]}, {"point": "saddle 1", "what": "Between the two ends of its descents, Si2–O12 forms.", "unstable_mode_per_cm": "82i", "that_mode_mostly_changes": ["Si2–O12"], "free_energy_at_25_C_kJ_per_mol": {"ωB97M-V": 24.9, "PBE0-D3(BJ)": 29.6, "r²SCAN-D4": 24.8, "LC-ωPBE-D3(BJ)": 26.2, "ωB97M-V in C-PCM": 28.1}, "energy_without_thermal_terms_by_ωB97M-V_kJ_per_mol": -38.7, "centre": "Si2", "centre's_charge": 2.02, "centre's_neighbours": [{"atoms": "Si2–N5", "group": "N(Si)(Si), which leaves", "length_ang": 1.687, "bond_order": 0.81, "charge": -1.34, "hydrogen_bonds_accepted": 0}, {"atoms": "Si2–F1", "group": "F", "length_ang": 1.595, "bond_order": 0.65, "charge": -0.56, "hydrogen_bonds_accepted": 0, "angle_from_the_leaving_atom": 118}, {"atoms": "Si2–F3", "group": "F", "length_ang": 1.603, "bond_order": 0.64, "charge": -0.56, "hydrogen_bonds_accepted": 0, "angle_from_the_leaving_atom": 120}, {"atoms": "Si2–F4", "group": "F", "length_ang": 1.623, "bond_order": 0.6, "charge": -0.59, "hydrogen_bonds_accepted": 0, "angle_from_the_leaving_atom": 104}, {"atoms": "Si2–O12", "group": "O(P)", "length_ang": 2.434, "bond_order": 0.15, "charge": -0.99, "hydrogen_bonds_accepted": 1, "angle_from_the_leaving_atom": 82}]}, {"point": "intermediate 1", "what": "an adduct", "molecules": "Si₃H₉PNO₄F₃ + 4 H₂O", "free_energy_at_25_C_kJ_per_mol": {"ωB97M-V": 1.9, "PBE0-D3(BJ)": 0.8, "r²SCAN-D4": -5.5, "LC-ωPBE-D3(BJ)": -3.3, "ωB97M-V in C-PCM": 6.9}, "energy_without_thermal_terms_by_ωB97M-V_kJ_per_mol": -62.5, "centre": "Si2", "centre's_charge": 1.96, "centre's_neighbours": [{"atoms": "Si2–N5", "group": "N(Si)(Si), which leaves", "length_ang": 1.729, "bond_order": 0.75, "charge": -1.33, "hydrogen_bonds_accepted": 0}, {"atoms": "Si2–F1", "group": "F", "length_ang": 1.72, "bond_order": 0.47, "charge": -0.6, "hydrogen_bonds_accepted": 1, "angle_from_the_leaving_atom": 92}, {"atoms": "Si2–F3", "group": "F", "length_ang": 1.714, "bond_order": 0.48, "charge": -0.61, "hydrogen_bonds_accepted": 1, "angle_from_the_leaving_atom": 92}, {"atoms": "Si2–F4", "group": "F", "length_ang": 1.631, "bond_order": 0.61, "charge": -0.59, "hydrogen_bonds_accepted": 0, "angle_from_the_leaving_atom": 123}, {"atoms": "Si2–O12", "group": "O(P)", "length_ang": 1.702, "bond_order": 0.59, "charge": -0.95, "hydrogen_bonds_accepted": 0, "angle_from_the_leaving_atom": 123}]}, {"point": "saddle 2", "what": "Between the two ends of its descents, H28 moves from O14 to N5.", "unstable_mode_per_cm": "996i", "that_mode_mostly_changes": ["O14–H28", "N5–H28"], "free_energy_at_25_C_kJ_per_mol": {"ωB97M-V": 35.3, "PBE0-D3(BJ)": 30.8, "r²SCAN-D4": 24.7, "LC-ωPBE-D3(BJ)": 26.6, "ωB97M-V in C-PCM": 42.7}, "energy_without_thermal_terms_by_ωB97M-V_kJ_per_mol": -25.6, "centre": "Si2", "centre's_charge": 1.97, "centre's_neighbours": [{"atoms": "Si2–N5", "group": "NH(Si)(Si), which leaves", "length_ang": 1.814, "bond_order": 0.61, "charge": -1.21, "hydrogen_bonds_accepted": 0}, {"atoms": "Si2–F1", "group": "F", "length_ang": 1.71, "bond_order": 0.48, "charge": -0.6, "hydrogen_bonds_accepted": 1, "angle_from_the_leaving_atom": 89}, {"atoms": "Si2–F3", "group": "F", "length_ang": 1.684, "bond_order": 0.52, "charge": -0.61, "hydrogen_bonds_accepted": 0, "angle_from_the_leaving_atom": 91}, {"atoms": "Si2–F4", "group": "F", "length_ang": 1.625, "bond_order": 0.63, "charge": -0.58, "hydrogen_bonds_accepted": 0, "angle_from_the_leaving_atom": 123}, {"atoms": "Si2–O12", "group": "O(P)", "length_ang": 1.671, "bond_order": 0.65, "charge": -0.97, "hydrogen_bonds_accepted": 0, "angle_from_the_leaving_atom": 118}], "other_changing_bonds": [{"atoms": "N5–H28", "length_ang": 1.27, "bond_order": 0.45}, {"atoms": "O14–H28", "length_ang": 1.267, "bond_order": 0.38}]}, {"point": "intermediate 2", "what": "an adduct", "molecules": "Si₃H₉PNO₄F₃ + 4 H₂O", "free_energy_at_25_C_kJ_per_mol": {"ωB97M-V": 17.9, "PBE0-D3(BJ)": 18.2, "r²SCAN-D4": 16.3, "LC-ωPBE-D3(BJ)": 12.7, "ωB97M-V in C-PCM": 23.1}, "energy_without_thermal_terms_by_ωB97M-V_kJ_per_mol": -49.2, "centre": "Si2", "centre's_charge": 2.0, "centre's_neighbours": [{"atoms": "Si2–N5", "group": "NH(Si)(Si), which leaves", "length_ang": 1.957, "bond_order": 0.46, "charge": -1.11, "hydrogen_bonds_accepted": 0}, {"atoms": "Si2–F1", "group": "F", "length_ang": 1.656, "bond_order": 0.58, "charge": -0.61, "hydrogen_bonds_accepted": 0, "angle_from_the_leaving_atom": 177}, {"atoms": "Si2–F3", "group": "F", "length_ang": 1.624, "bond_order": 0.61, "charge": -0.58, "hydrogen_bonds_accepted": 0, "angle_from_the_leaving_atom": 88}, {"atoms": "Si2–F4", "group": "F", "length_ang": 1.637, "bond_order": 0.58, "charge": -0.56, "hydrogen_bonds_accepted": 1, "angle_from_the_leaving_atom": 87}, {"atoms": "Si2–O12", "group": "O(P)", "length_ang": 1.652, "bond_order": 0.66, "charge": -0.98, "hydrogen_bonds_accepted": 0, "angle_from_the_leaving_atom": 87}]}, {"point": "saddle 3", "what": "Between the two ends of its descents, Si2–N5 breaks.", "unstable_mode_per_cm": "202i", "that_mode_mostly_changes": ["Si2–N5"], "free_energy_at_25_C_kJ_per_mol": {"ωB97M-V": 22.5, "PBE0-D3(BJ)": 20.0, "r²SCAN-D4": 15.3, "LC-ωPBE-D3(BJ)": 19.2, "ωB97M-V in C-PCM": 30.5}, "energy_without_thermal_terms_by_ωB97M-V_kJ_per_mol": -43.5, "centre": "Si2", "centre's_charge": 2.07, "centre's_neighbours": [{"atoms": "Si2–N5", "group": "NH(Si)(Si), which leaves", "length_ang": 2.438, "bond_order": 0.21, "charge": -1.14, "hydrogen_bonds_accepted": 0}, {"atoms": "Si2–F1", "group": "F", "length_ang": 1.594, "bond_order": 0.65, "charge": -0.56, "hydrogen_bonds_accepted": 0, "angle_from_the_leaving_atom": 80}, {"atoms": "Si2–F3", "group": "F", "length_ang": 1.595, "bond_order": 0.64, "charge": -0.56, "hydrogen_bonds_accepted": 0, "angle_from_the_leaving_atom": 80}, {"atoms": "Si2–F4", "group": "F", "length_ang": 1.616, "bond_order": 0.62, "charge": -0.59, "hydrogen_bonds_accepted": 0, "angle_from_the_leaving_atom": 176}, {"atoms": "Si2–O12", "group": "O(P)", "length_ang": 1.618, "bond_order": 0.72, "charge": -0.97, "hydrogen_bonds_accepted": 0, "angle_from_the_leaving_atom": 84}]}, {"point": "the products' complex", "molecules": "SiH₃PO₅F₃⁻ + Si₂H₈N⁺ + 3 H₂O", "free_energy_at_25_C_kJ_per_mol": {"ωB97M-V": -11.7, "PBE0-D3(BJ)": -10.4, "r²SCAN-D4": -16.2, "LC-ωPBE-D3(BJ)": -16.1, "ωB97M-V in C-PCM": -6.0}, "energy_without_thermal_terms_by_ωB97M-V_kJ_per_mol": -78.7, "centre": "Si2", "centre's_charge": 2.01, "centre's_neighbours": [{"atoms": "Si2–N5", "group": "NH₂(Si)(Si), which leaves", "length_ang": 3.64, "bond_order": 0, "charge": -0.95, "hydrogen_bonds_accepted": 0}, {"atoms": "Si2–F1", "group": "F", "length_ang": 1.687, "bond_order": 0.51, "charge": -0.63, "hydrogen_bonds_accepted": 0}, {"atoms": "Si2–F3", "group": "F", "length_ang": 1.629, "bond_order": 0.61, "charge": -0.59, "hydrogen_bonds_accepted": 0}, {"atoms": "Si2–F4", "group": "F", "length_ang": 1.716, "bond_order": 0.49, "charge": -0.62, "hydrogen_bonds_accepted": 1}, {"atoms": "Si2–O8", "group": "O(P)", "length_ang": 1.685, "bond_order": 0.61, "charge": -0.98, "hydrogen_bonds_accepted": 0}, {"atoms": "Si2–O14", "group": "OH", "length_ang": 1.669, "bond_order": 0.69, "charge": -0.88, "hydrogen_bonds_accepted": 1}], "imaginary_modes_counted_as_real_per_cm": ["4i"]}], "barrier": {"at_25_C_kJ_per_mol": {"ωB97M-V": 35.3, "PBE0-D3(BJ)": 30.8, "r²SCAN-D4": 30.3, "LC-ωPBE-D3(BJ)": 30.0, "ωB97M-V in C-PCM": 42.7}, "range_over_the_methods_kJ_per_mol": 12.7, "that_range_as_percent_of_ωB97M-V's_barrier": 36, "by_ωB97M-V_it_runs": "from the separate reactants to saddle 2", "its_parts_by_ωB97M-V_kJ_per_mol": {"energy_in_a_vacuum": -45.8, "the_continuum": 20.2, "zero_point_energy": 0.4, "thermal_enthalpy": -1.8, "minus_T_times_entropy": 62.3}, "the_same_rise_by_the_structures'_B3LYP-D4_kJ_per_mol": 25.2}, "rates": [{"celsius": 25, "barrier_by_ωB97M-V_kJ_per_mol": 35.3, "log10_of_the_rate_per_second_with_1_mol_per_L_of_etchant": {"ωB97M-V": 6.6, "PBE0-D3(BJ)": 7.4, "r²SCAN-D4": 7.5, "LC-ωPBE-D3(BJ)": 7.5, "ωB97M-V in C-PCM": 5.3}, "log10_of_the_dilute_rate_constant_from_the_separate_reactants_by_ωB97M-V_L_per_mol_s": 6.6}, {"celsius": 80, "barrier_by_ωB97M-V_kJ_per_mol": 47.2, "log10_of_the_rate_per_second_with_1_mol_per_L_of_etchant": {"ωB97M-V": 5.9, "PBE0-D3(BJ)": 6.6, "r²SCAN-D4": 7.5, "LC-ωPBE-D3(BJ)": 7.2, "ωB97M-V in C-PCM": 4.8}}, {"celsius": 160, "barrier_by_ωB97M-V_kJ_per_mol": 64.4, "log10_of_the_rate_per_second_with_1_mol_per_L_of_etchant": {"ωB97M-V": 5.2, "PBE0-D3(BJ)": 5.7, "r²SCAN-D4": 6.5, "LC-ωPBE-D3(BJ)": 6.2, "ωB97M-V in C-PCM": 4.3}}], "net_reaction": {"about": "That bond's reaction with the neutral reagent, between separate molecules in the continuum with no explicit water, each at 1 mol/L but for water, which is pure. Against eight measured equilibria, ωB97M-V's net reactions are 28 kJ/mol (109%) too favourable for the four in which HF replaces a borate's OH, and 6 (47%) off on average for the rest.", "smiles": "F[Si](F)(F)N([SiH3])[SiH3] + O=P(O)(O)O >> O=P(O)(O)O[Si](F)(F)F + [SiH3]N[SiH3]", "free_energy_at_25_C_kJ_per_mol": {"ωB97M-V": -13.8, "PBE0-D3(BJ)": -12.5, "r²SCAN-D4": -17.3, "LC-ωPBE-D3(BJ)": -10.6, "CCSD(T)": -16.5, "ωB97M-V in C-PCM": -17.0}, "energy_without_thermal_terms_by_ωB97M-V_kJ_per_mol": -10.4}, "other_saddles_or_held_points": {"about": "These are the structures' own B3LYP-D4 energies, with no thermal terms, above the reactants' complex. None is on the paths above.", "list": [{"between": ["an adduct", "an adduct"], "is_a_saddle": true, "energy_kJ_per_mol": -36.8, "changing_bonds_ang": ["O–H 1.21", "O–H 1.21"]}, {"between": ["the products' complex", "an adduct"], "is_a_saddle": true, "energy_kJ_per_mol": -19.7, "changing_bonds_ang": ["Si–N 2.68"]}, {"between": ["intermediate 2", "an adduct"], "is_a_saddle": true, "energy_kJ_per_mol": 2.3, "changing_bonds_ang": ["Si–O 3.02"]}]}, "starts_in_the_search": 9742, "series": ["Si–N(SiH₃)₂, with NH₂ or F on the centre, in which what changes is the number of F groups on the centre", "SiF₃ bound to N, in which what changes is the group that leaves", "SiF₃ bound to SiH₃ through a bridge, in which what changes is the bridge", "SiF₃–N(SiH₃)₂ with each etchant"], "structures_ang": {"the separate cluster": ["F -1.927 -1.935 0.408", "Si -1.650 -0.385 0.175", "F -2.467 0.034 -1.125", "F -2.358 0.335 1.406", "N -0.030 0.000 -0.006", "Si 1.137 -0.373 1.275", "Si 0.601 0.782 -1.466", "H 1.771 0.876 1.752", "H 2.174 -1.291 0.753", "H 0.373 -1.018 2.368", "H 2.046 0.982 -1.212", "H 0.401 -0.089 -2.646", "H -0.073 2.082 -1.682"], "the reactants' complex": ["F -1.586 0.501 1.965", "Si -0.056 0.936 1.979", "F 0.877 -0.360 2.056", "F 0.118 1.489 3.484", "N 0.391 2.201 0.961", "Si -0.419 2.607 -0.558", "Si 1.689 3.308 1.424", "O 1.946 -0.312 -1.370", "P 0.548 -0.966 -1.161", "O 0.835 -2.375 -0.526", "O 0.070 -1.150 -2.640", "O -0.423 -0.178 -0.337", "O 3.487 -0.004 0.676", "O -2.436 -1.717 -2.894", "O -2.831 -1.421 -0.208", "O -1.174 -3.380 0.767", "H 0.291 2.118 -1.756", "H -0.362 4.094 -0.601", "H -1.836 2.197 -0.540", "H 2.589 2.614 2.371", "H 1.151 4.536 2.055", "H 2.425 3.677 0.193", "H 2.544 -0.208 -0.551", "H 0.055 -2.792 -0.016", "H -0.917 -1.393 -2.758", "H 3.017 -0.326 1.463", "H 4.284 -0.554 0.615", "H -2.752 -1.669 -1.957", "H -2.578 -2.636 -3.169", "H -2.050 -0.816 -0.156", "H -3.562 -0.973 0.244", "H -1.418 -4.263 0.450", "H -1.916 -2.786 0.496"], "saddle 1": ["F -1.563 0.478 1.963", "Si -0.024 0.890 1.902", "F 0.927 -0.394 2.021", "F 0.174 1.455 3.410", "N 0.418 2.189 0.920", "Si -0.390 2.603 -0.591", "Si 1.680 3.304 1.445", "O 1.949 -0.322 -1.332", "P 0.542 -0.954 -1.121", "O 0.802 -2.382 -0.526", "O 0.033 -1.079 -2.593", "O -0.401 -0.163 -0.260", "O 3.534 -0.055 0.677", "O -2.463 -1.636 -2.858", "O -2.847 -1.393 -0.174", "O -1.222 -3.422 0.695", "H 0.300 2.094 -1.794", "H -0.320 4.089 -0.647", "H -1.812 2.209 -0.569", "H 2.617 2.586 2.336", "H 1.115 4.475 2.156", "H 2.394 3.773 0.234", "H 2.566 -0.241 -0.523", "H 0.009 -2.815 -0.046", "H -0.958 -1.317 -2.712", "H 3.075 -0.369 1.474", "H 4.325 -0.613 0.602", "H -2.778 -1.600 -1.921", "H -2.604 -2.552 -3.146", "H -2.070 -0.789 -0.095", "H -3.581 -0.966 0.293", "H -1.476 -4.282 0.325", "H -1.954 -2.803 0.455"], "intermediate 1": ["F -1.630 0.164 1.718", "Si 0.046 0.546 1.654", "F 1.736 0.831 1.649", "F 0.066 0.579 3.284", "N -0.252 1.953 0.693", "Si -1.854 2.657 0.638", "Si 1.066 2.733 -0.156", "O 2.617 -2.052 0.588", "P 1.190 -1.837 0.051", "O 0.598 -3.252 -0.033", "O 1.282 -1.120 -1.312", "O 0.295 -1.004 0.995", "O 4.163 -0.061 0.722", "O -0.781 -0.054 -2.228", "O -2.661 -1.023 -0.518", "O -1.803 -3.570 -0.593", "H -2.793 1.917 -0.238", "H -1.715 4.030 0.091", "H -2.446 2.773 1.991", "H 1.937 3.538 0.737", "H 0.466 3.657 -1.151", "H 1.901 1.760 -0.894", "H 3.278 -1.249 0.596", "H -0.426 -3.378 -0.289", "H 0.408 -0.676 -1.715", "H 4.427 0.278 -0.149", "H 3.506 0.578 1.060", "H -1.537 -0.371 -1.668", "H -0.971 -0.363 -3.128", "H -2.400 -0.625 0.340", "H -3.595 -0.792 -0.644", "H -1.908 -3.903 -1.499", "H -2.210 -2.662 -0.590"], "saddle 2": ["F -0.862 0.212 1.788", "Si 0.640 0.616 1.078", "F 2.124 1.058 0.419", "F 1.250 0.809 2.572", "N -0.190 1.958 0.183", "Si -1.447 2.826 1.156", "Si 0.846 3.030 -0.842", "O 2.692 -1.617 -1.021", "P 1.134 -1.590 -0.974", "O 0.697 -3.079 -0.798", "O 0.569 -0.911 -2.172", "O 0.678 -0.893 0.361", "O 3.934 -2.087 1.190", "O -1.478 0.661 -1.574", "O -2.765 -0.983 0.128", "O -1.830 -3.457 -0.600", "H -1.038 2.866 2.572", "H -2.749 2.159 0.969", "H -1.499 4.204 0.620", "H 1.531 2.219 -1.864", "H 1.777 3.805 0.002", "H -0.098 3.951 -1.514", "H 3.170 -1.828 -0.144", "H -0.317 -3.239 -0.736", "H -0.777 0.047 -1.942", "H 3.707 -1.405 1.843", "H 3.655 -2.923 1.598", "H -0.865 1.323 -0.684", "H -2.104 0.068 -1.076", "H -2.238 -0.650 0.881", "H -3.695 -0.881 0.385", "H -2.223 -3.675 -1.460", "H -2.229 -2.589 -0.342"], "intermediate 2": ["F -0.590 1.028 2.929", "Si -0.293 1.292 1.321", "F -0.909 2.793 1.392", "F 1.312 1.080 1.562", "N 0.150 1.640 -0.553", "Si -1.242 2.262 -1.541", "Si 1.670 2.604 -0.805", "O -1.269 -2.202 1.896", "P -2.211 -1.083 1.328", "O -2.913 -1.602 0.032", "O -3.191 -0.647 2.342", "O -1.238 0.045 0.790", "O 2.716 -1.308 2.331", "O 0.999 -2.555 0.685", "O 0.812 -0.946 -1.498", "O -1.733 -1.433 -2.226", "H -1.179 3.736 -1.474", "H -2.505 1.749 -0.983", "H -1.025 1.788 -2.922", "H 1.718 3.658 0.225", "H 1.569 3.203 -2.155", "H 2.815 1.680 -0.732", "H -0.403 -2.378 1.395", "H 0.379 0.685 -0.928", "H 1.244 -3.481 0.537", "H 1.694 -2.173 1.290", "H 3.645 -1.313 2.052", "H 2.418 -0.392 2.194", "H 0.961 -1.567 -0.740", "H -0.764 -1.297 -2.061", "H 1.571 -1.047 -2.091", "H -2.406 -1.557 -0.863", "H -1.801 -2.259 -2.729"], "saddle 3": ["F 1.483 2.854 0.327", "Si 1.394 1.456 1.088", "F 2.548 0.393 0.803", "F 1.906 1.959 2.536", "N 0.766 0.744 -1.158", "Si 2.189 0.271 -2.104", "Si -0.332 1.930 -1.886", "O -2.476 0.253 1.758", "P -1.059 -0.334 1.599", "O -0.752 -0.968 2.979", "O -0.846 -1.223 0.419", "O -0.087 0.928 1.473", "O 1.534 -2.035 3.153", "O -2.595 -1.208 -1.710", "O -3.818 0.732 -0.305", "O 1.396 -2.857 0.588", "H 2.630 -1.068 -1.663", "H 3.250 1.281 -1.903", "H 1.843 0.227 -3.548", "H -1.142 1.293 -2.952", "H 0.509 2.993 -2.478", "H -1.229 2.479 -0.848", "H -3.023 0.484 0.889", "H 0.195 -1.395 3.087", "H -2.127 -0.960 -2.521", "H 1.645 -2.360 2.219", "H 2.226 -1.367 3.285", "H 0.239 -0.098 -0.879", "H -1.898 -1.278 -1.017", "H -3.630 1.616 -0.657", "H -3.431 0.089 -0.960", "H 0.611 -2.291 0.408", "H 2.080 -2.542 -0.022"], "the products' complex": ["F -1.814 0.153 -0.934", "Si -0.652 0.379 -2.135", "F -1.764 1.112 -3.073", "F 0.491 0.585 -3.399", "N -0.485 -2.071 0.552", "Si -2.258 -2.236 0.994", "Si 0.684 -3.386 1.041", "O 0.248 1.409 -1.152", "P 1.142 1.375 0.131", "O 2.353 0.434 -0.179", "O 0.396 0.555 1.245", "O 1.495 2.759 0.542", "O -0.536 4.219 1.672", "O -0.363 -1.265 -2.105", "O -1.473 1.802 2.438", "O 3.136 0.483 -2.636", "H -2.973 -2.559 -0.251", "H -2.309 -3.357 1.956", "H -2.673 -0.969 1.615", "H 0.704 -3.385 2.515", "H 1.984 -3.017 0.450", "H 0.138 -4.638 0.485", "H -0.424 -1.922 -0.490", "H 2.264 0.569 -3.075", "H -0.361 1.050 1.753", "H -1.060 4.641 0.975", "H -1.420 1.720 3.403", "H 0.331 -1.586 -2.701", "H 0.221 3.788 1.204", "H -1.238 2.748 2.235", "H -0.137 -1.157 0.927", "H 2.727 0.480 -1.129", "H 3.625 1.287 -2.873"]}, "run_times": ["search by a learned potential (OrbMol-v2) plus a model of solvation (33 atoms): 779 s on 32 vCPUs (AMD EPYC).", "convergence of saddles, with the descents to their ends, by B3LYP-D4 in C-PCM water, in PySCF, 6 runs (33 atoms): 632 to 1,376 s each on 16 vCPUs (AMD EPYC, Intel Xeon).", "relaxation of the lowest candidates by B3LYP-D4 in C-PCM water, in PySCF, 5 runs (33 atoms): 388 to 1,036 s each on 16 vCPUs (AMD EPYC, Intel Xeon).", "vibrations by B3LYP-D4 in C-PCM water, in PySCF, 8 runs (33 atoms): 1,365 to 2,083 s each on 32 vCPUs (AMD EPYC, Intel Xeon).", "def2-TZVPD single points in PySCF, in four functionals in SMD water, and in ωB97M-V also in C-PCM and a vacuum, 11 runs (33 atoms): 859 to 1,371 s each on 8 vCPUs (AMD EPYC, Intel Xeon).", "search by a learned potential (OrbMol-v2) plus a model of solvation, 3 runs (11 to 20 atoms): 78 to 636 s each on 16 vCPUs (AMD EPYC, Intel Xeon).", "relaxation of the lowest candidates by B3LYP-D4 in C-PCM water, in PySCF, 4 runs (8 to 13 atoms): 53 to 437 s each on 4 vCPUs (AMD EPYC).", "vibrations by B3LYP-D4 in C-PCM water, in PySCF, 3 runs (11 to 20 atoms): 85 to 343 s each on 16 vCPUs (AMD EPYC, Intel Xeon).", "relaxation of the lowest candidates by B3LYP-D4 in C-PCM water, in PySCF (20 atoms): 182 s on 8 vCPUs (AMD EPYC).", "search by a learned potential (OrbMol-v2) plus a model of solvation, 2 runs (8 to 10 atoms): 133 to 161 s each on 4 vCPUs (AMD EPYC).", "vibrations by B3LYP-D4 in C-PCM water, in PySCF, 2 runs (8 to 10 atoms): 79 to 86 s each on 4 vCPUs (AMD EPYC).", "def2-TZVPD single points in PySCF, in four functionals in SMD water, and in ωB97M-V also in C-PCM and a vacuum, 5 runs (8 to 20 atoms): 84 to 464 s each on 4 vCPUs (AMD EPYC, Intel Xeon)."]}